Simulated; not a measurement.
{"property": "adsorption energy", "adsorbate": "BCl3", "adsorbate_name": "boron trichloride", "adsorbate_formula": "BCl3", "surface": "bare amorphous HfO₂", "series": ["Adsorption of BCl3 on bare HfO₂, changing its form and face", "Adsorption of BCl3 on amorphous HfO₂, changing how the surface is ended"], "definition": "The energy of the slab with one adsorbate, less those of the relaxed clean slab and the free adsorbate, so that a negative one means binding. It has no zero-point, thermal or spin–orbit term.", "method": "Plane-wave PAW DFT, with a dipole correction and Gaussian smearing of 0.01 eV, extrapolated to none. r²SCAN+rVV10 relaxed the slabs at a cutoff of 570 eV with the Γ point. rev-vdW-DF2, RPBE-D3, HSE06-D3 and ωB97M-V are self-consistent single points on those structures, at 510 eV (570 for ωB97M-V). D3 is the dftd3 library's, with zero damping for RPBE and Becke–Johnson damping for HSE06. The free adsorbate is in a box, at Γ. The DFT code's cutoffs are the middle of a smooth edge, and its single points have its search for lower electronic states. The slab's runs have no spin, and that with the adsorbate was tested for a magnetic state.", "slab": "The slab was cut from a glass that the learned potential PET-MAD-S 1.6 quenched from the melt, and that r²SCAN+rVV10 relaxed to zero stress. Its lower part is held, and carries three split water molecules. That potential placed the water, and annealed the slab, and r²SCAN+rVV10 then chose among several forms. Its cell has 59 O, 28 Hf and 6 H, and one adsorbate on one side, which is 0.84 per nm².", "search": "The learned potential PET-MAD with D3 and another learned potential proposed poses from 208 starts and 48 further moves. DFT took a few steps in 12 trials, and went on to relax 6. The search was for the whole molecule, and didn't look for its reactions, whose products may lie much lower. Starts were put in contact, so a barrier may lie between the gas and a structure here.", "known_errors": "Against 25 measured energies of small molecules on bare MgO, TiO₂ and ZnO, r²SCAN+rVV10 passed our check. It missed them by 0.12 eV on average (20% of their mean), always binding too strongly, and changes between like cases by 0.08 eV (23%). The other methods' errors in the energies were 9% in rev-vdW-DF2, 17% in RPBE-D3, 24% in HSE06-D3 and 19% in ωB97M-V. None of those adsorbates had B or Cl, so this case counts as unchecked. In 76 adsorptions of molecules on silicon and, less often, its oxide and nitride, mostly weak ones, the mean differences from our values corrected to CCSD(T) were 8% (0.05 eV) for r²SCAN+rVV10, 10% for rev-vdW-DF2, 12% for ωB97M-V, 15% for RPBE-D3 and 17% for HSE06-D3. In 70 random cases, two searches that were at least as thorough as this one differed by over 0.05 eV in five (by up to 1.2 eV, or about 50%), and in a sixth only one of them found a minimum with the molecule whole. So a lower structure is missed in a few per cent or more. In 25 cases, 1.3 to 2 times the area moved the energy by 0.02 eV on average (1%), and 0.19 at most. In 27 cases on nine crystalline faces, a slab half as thick again moved it by 0.01 eV on average (1%) and 0.08 at most, but on rutile TiO₂(110) the thickness moved it by up to 0.3 eV (12%). ", "notes": ["This is one patch of 1.2 nm² of one glass, whose sites differ from each other and from other patches'."], "adsorption_energy_eV": {"r²SCAN+rVV10": -2.3, "rev-vdW-DF2": -1.97, "RPBE-D3": -1.64, "HSE06-D3": -2.4, "ωB97M-V": -2.39}, "agreement": "The 5 functionals agree on the sign. They span 0.76 eV, or 33% of r²SCAN+rVV10's value.", "lower_product_from_another_start": {"about": "So in r²SCAN+rVV10 the whole adsorbate is at best metastable. The barrier to this wasn't calculated and may be high, and other products may lie lower.", "binding": "It is split into BCl2 (bonded to the surface's Hf and O) and Cl (bonded to the surface's Hf). Within the adsorbate 1 B–Cl bond opened.", "energy_from_the_same_zero_eV": {"r²SCAN+rVV10": -3.41, "rev-vdW-DF2": -3.0, "RPBE-D3": -2.71, "HSE06-D3": -3.53, "ωB97M-V": -3.54}}, "log10_of_the_desorption_rate_per_s": {"about": "Only an estimate, which takes the binding energy for the barrier. Its prefactor of 1e16 per second is assumed, and could be off by two or three powers of ten. Each 0.1 eV of error in the energy is about another, and r²SCAN+rVV10 mostly binds too strongly, so the true rate is probably higher, and may lie outside the range. A reaction may come first.", "150 °C": {"r²SCAN+rVV10": -11, "range_over_the_functionals": [-13, -4]}, "300 °C": {"r²SCAN+rVV10": -4, "range_over_the_functionals": [-5, 2]}}, "in_r²SCAN+rVV10": {"geometry": {"about": "A bond here is a distance within 0.4 Å of the sum of two covalent radii, or 0.3 Å with H.", "binding": "Its B is bonded to 1 O of the surface; 2 of its Cl are each bonded to 1 Hf of the surface. Within the slab 1 Hf–O bond formed.", "bonds_to_the_surface": {"adsorbate B (which had bonds to 3 Cl) to surface O (which had bonds to 2 Hf)": {"ang": [1.42], "bond_index_ICOBI": [0.91]}, "adsorbate Cl (which had bonds to 1 B) to surface Hf (which had bonds to 5 O)": {"ang": [2.69], "bond_index_ICOBI": [0.35]}, "adsorbate Cl (which had bonds to 1 B) to surface Hf (which had bonds to 6 O)": {"ang": [2.73], "bond_index_ICOBI": [0.35]}}, "height_of_its_lowest_B_over_the_outermost_O_ang": 1.4, "its_most_changed_bonds_free_and_adsorbed_ang": {"B–Cl": [[1.739, 1.932], [1.739, 1.913], [1.739, 1.804]]}, "angles_free_and_adsorbed_deg": {"at its bonded B": [[120.0, 120.0, 120.0], [105.3, 113.1, 113.3]]}, "largest_move_in_the_slab_but_for_H_ang": {"O": 0.91}, "shortest_distance_to_its_periodic_images_ang": 7.83}, "parts_of_the_energy_eV": {"straining_the_slab": 0.91, "straining_the_adsorbate": 1.71, "joining_the_two_in_those_shapes": -4.92}, "rVV10's_term_within_the_whole_eV": -0.35, "bader_charges_e": {"net_on_the_adsorbate's_atoms": 0.07, "at_its_closest_bonds_before_and_after": {"adsorbate B (which had bonds to 3 Cl)": [2.12, 2.17], "surface O (which had bonds to 2 Hf)": [-1.3, -1.54], "surface Hf (which had bonds to 5 O)": [2.66, 2.66], "adsorbate Cl (which had bonds to 1 B)": [-0.71, -0.69]}}, "dipole_of_the_free_adsorbate_debye": 0.0, "shift_of_the_vacuum_level_on_adsorption_eV": 0.33, "vibrations": {"about": "Harmonic and unscaled. The slab is fixed but for atoms bonded to the adsorbate (unless 6.5 or more times as heavy as their partner), so some modes are partly the slab's. The zero-point change is with all of it fixed. The adsorbed list has only modes with over 12% of their kinetic energy on the adsorbate. Modes against the surface are rough, and those under 100 cm⁻¹ aren't listed.", "free_per_cm": [956, 953, 471, 455, 254, 254], "adsorbed_per_cm": [1060, 773, 632, 565, 442, 432, 324, 231, 230, 200, 198, 184, 154, 141, 137, 113], "change_of_zero_point_energy_on_adsorption_eV": 0.03}, "other_relaxed_structures": [{"binding": "2 of its Cl are each bonded to 1 Hf of the surface; its B is bonded to 1 O of the surface.", "closest_bonds": ["adsorbate Cl (which had bonds to 1 B) to surface Hf (which had bonds to 5 O), 2.68 Å", "adsorbate B (which had bonds to 3 Cl) to surface O (which had bonds to 2 Hf), 1.41 Å"], "energy_from_the_same_zero_eV": -2.26}, {"binding": "3 of its Cl are each bonded to 1 Hf of the surface; its B is bonded to 1 O of the surface. Within the slab 1 Hf–O bond opened.", "closest_bonds": ["adsorbate Cl (which had bonds to 1 B) to surface Hf (which had bonds to 5 O), 2.58 Å", "adsorbate B (which had bonds to 3 Cl) to surface O (which had bonds to 3 Hf), 1.39 Å"], "energy_from_the_same_zero_eV": -2.16}], "structure": {"about": "In Å, from the slab's nearest atom, with z along the outward normal.", "cell_ang": [[11.045, 0.0, 0.0], [-0.301, 10.819, 0.0], [0.0, 0.0, 32.0]], "adsorbate": ["B -0.02 0.22 1.40", "Cl -1.67 0.34 2.11", "Cl 1.03 1.80 1.65", "Cl 1.03 -1.21 2.17"], "nearest_atoms_of_the_slab": ["O 0.00 0.00 0.00", "Hf 1.22 -1.85 -0.44", "Hf 1.39 1.49 -1.04", "O 2.63 2.98 -0.55", "O -0.21 -3.17 -0.19", "O -0.19 2.64 -1.39", "O 2.95 -2.75 -0.18", "Hf -1.66 0.42 -1.69", "O -2.68 2.15 -1.00", "O 0.18 0.21 -2.34", "O 2.58 -0.21 -1.41"]}}, "orbital_levels_from_the_vacuum_eV": {"about": "A thin slab's edges differ from a thick crystal's, and may be those of either face. An empty level within 1.2 eV of the vacuum is left out.", "r²SCAN+rVV10": {"clean_slab_over_the_whole_zone": {"highest_filled": -7.07, "lowest_empty": -2.8}, "free_adsorbate": {"highest_filled": -8.0, "lowest_empty": -2.4}, "with_the_adsorbate_on_the_mesh": {"highest_filled": -7.41, "lowest_empty": -3.08, "shares_of_those_on_the_adsorbate": [0.0, 0.0]}}, "HSE06": {"clean_slab_over_the_whole_zone": {"highest_filled": -7.76, "lowest_empty": -2.43}, "free_adsorbate": {"highest_filled": -8.71, "lowest_empty": -2.19}, "with_the_adsorbate_on_the_mesh": {"highest_filled": -8.12, "lowest_empty": -2.7, "shares_of_those_on_the_adsorbate": [0.0, 0.01]}}}, "runs_below": "They are those on the slab with its adsorbate, and any that ran out of memory. The references' had like inputs, and are left out with their warnings. The first steps were stopped after six on purpose, which the DFT code can call a failure.", "run_times": ["relaxations with a learned potential, and not DFT (97 atoms): 10 s on one shared H100.", "search for poses with the learned potential PET-MAD-S 1.6.0 and D3 (97 atoms): 1,231 s on 16 vCPUs (AMD EPYC).", "r²SCAN+rVV10 first steps from several poses in the DFT code, 4 runs (97 atoms): 221 to 841 s each on 8 vCPUs (AMD EPYC, Intel Xeon).", "r²SCAN+rVV10 relaxation, 5 runs (97 atoms): 67 to 464 s each on 8 vCPUs (AMD EPYC, Intel Xeon).", "r²SCAN+rVV10 forces at displaced structures, for vibrations, in the DFT code (97 atoms): 1,363 s on 8 vCPUs (AMD EPYC).", "r²SCAN+rVV10 single point, 4 runs (97 atoms): 225 to 433 s each on 8 vCPUs (AMD EPYC).", "rev-vdW-DF2 and RPBE single points, 2 runs (97 atoms): 46 to 47 s each on 8 vCPUs (AMD EPYC).", "HSE06 single point, 2 runs (97 atoms): 734 to 757 s each on 8 vCPUs (AMD EPYC).", "run in the DFT code that needed more memory, 2 runs: 2,155 to 2,342 s each on 8 vCPUs (Intel Xeon).", "ωB97M-V single point, 2 runs (97 atoms): 968 to 2,546 s each on 16 vCPUs (AMD EPYC, Intel Xeon)."]}